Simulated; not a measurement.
{"formula": "RbTbSe2", "space_group": "R-3m", "property": "the band gap in the modified Becke–Johnson potential, a semilocal stand-in for a hybrid", "method": {"name": "the mBJ potential, starting from the crystal as relaxed in r²SCAN+rVV10", "program": "VASP 6.6.1", "run_in": "mBJ", "in_general": "Tran and Blaha's potential (2009) is made for gaps. It is self-consistent on the ground state's structure and magnetic order, without spin–orbit coupling. In our tests against measured gaps, it erred by 0.2 eV without bias for 29 common s–p semiconductors, where r²SCAN was 0.55 too low. mBJ averaged 0.7 too low for wide-gap insulators, 0.4 for empty d shells and 1.3 for copper(I). Open d shells can be far off. VASP gives the potential and its levels, and our own scripts find the band edges.", "caveats": ["The authors of mBJ fitted its two parameters to the measured band gaps of 23 solids, and this crystal may have been among them.", "Our PAW files hold the 4f electrons of Tb in the core, as those of a trivalent ion, so its 4f moments and levels are left out unless a method treats that shell by name."]}, "structure": {"cell": {"a": 4.207, "c": 23.691}, "sites": [["Rb", "3a", 0, 0, 0], ["Tb", "3b", 0, 0, 0.5], ["Se", "6c", 0, 0, 0.2327]], "relaxed_in": "r²SCAN+rVV10", "starting_structure": "a measured one from the Crystallography Open Database"}, "values": {"band_gap_in_mBJ_in_eV": 2.86, "excess_of_the_least_direct_gap_over_the_band_gap_in_mBJ_in_eV": 0.64}, "notes_on_the_results": {"notes": ["Band gap in mBJ, by VASP, on the structure that r²SCAN+rVV10 gave: 2.86 eV, indirect, from Γ to the zone-boundary point k = (0, 0.5, 1). The least direct gap is 3.50 eV, at the zone-boundary point k = (0, 0.5, 1). Here k is in the reciprocal axes of the conventional cell.", "The potential's strength c, which follows from the cell's mean of |∇ρ|/ρ, is 1.28. Becke and Johnson's own potential has c = 1.", "Band gap in r²SCAN+rVV10 itself, by our DFT code in the ground state: 2.21 eV, indirect, from Γ to the zone-boundary point k = (0, 0.5, 1)."]}, "run_times": {"this_calculation": ["VASP, mBJ ground state and band-edge search (4 atoms, 100 k-points): 40 s on 16 vCPUs (AMD EPYC)."]}}